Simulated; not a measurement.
{"property": "core-level binding energies and their shifts (XPS)", "surface": "TiN(111), with a full layer of NH in the places of the next N", "species": "N (nitrogen atom), adsorbed whole. It is bonded to 1 N and 3 Ti of the surface. Within the slab 2 Ti–N bonds opened.", "structure_from": "r²SCAN+rVV10 in our DFT code relaxed it, after a search with a learned potential. It's the lowest structure found in which the adsorbate stays whole, and its reactions, which may lead lower, weren't searched for. In that functional it lies at -3.37 eV from the clean slab and the free adsorbate.", "series": ["Core levels after adsorption of single atoms on TiN(111), with a full layer of NH in the places of the next N, changing the element", "Core levels after adsorption of NHx on TiN(111), with a full layer of NH in the places of the next N, changing the number of H", "Core levels after adsorption of N on NHx-ended nitrides, changing the nitride", "Core levels after adsorption of N on TiN(111), changing how the surface is ended"], "slab": "The slab was cut from the bulk crystal, with 7 atomic layers, of which 4 are Ti. The lowest 3 are held at the bulk's places. A held layer of O covers its back. Here its cell has 48 Ti, 49 N, 12 H and 12 O in all, on 0.93 nm², which makes 1.08 of the added species per nm². The full, ordered layer is an idealised ending.", "definition": "A binding energy is the energy that takes one electron out of that atom's core shell, with the other electrons relaxed and the nuclei held, as in the main line of an X-ray photoelectron spectrum (XPS). It counts from the Fermi level. For a shift from a gas, the clean face's work function is added. A shift is this line less the other, so that a positive one is a higher binding energy. Its initial-state part is the change in the depth of the shell's Kohn–Sham level without a hole, and its final-state part is the rest, which is negative where the hole is better screened. Satellites, multiplets and vibrations are left out.", "method": "Plane-wave PAW DFT in VASP 6.6.1, in r²SCAN, RPBE and PBEsol, all on that one structure, with a cutoff of 450 eV, real-space projectors, Gaussian smearing of 0.15 eV, a shifted 3×3 mesh, and the Coulomb kernel cut off across the vacuum. The PAW files are Ti_sv, N_GW, H and O. Each energy is the difference of two self-consistent total energies, with and without the hole (ΔSCF). The hole is spherical and has no spin, and the rest of the core is frozen. The runs have no spin. The electron goes to the Fermi level. Our own classical correction, for a charge and its mirror image with the calculated dipole, takes out the repulsion of the hole's periodic images. Charges are Bader's, from critic2, and count the hole's own. They're only a rough guide to a shift, since a hole makes its atom's basin swell, and the border between two atoms of one element moves easily. So a species' gain of Bader electrons overstates what the hole draws from the slab, most of all where its atom is bonded to the surface. A bond here is a distance within about 0.4 Å of the sum of two covalent radii.", "scale": "The calculation gives only differences, so each functional is made to match one measured line of each element, which no shift depends on: N 1s at 405.52 eV in NH3 gas (as given by Jana and Herbert, 2023); Ti 2p3/2 at 453.8 eV from the Fermi level in titanium (as given by the X-Ray Data Booklet).", "known_errors": "Our lab check was on faces of metals, clean and with atoms or small molecules. r²SCAN missed 19 measured shifts of the substrate's own top atoms by 0.07 eV on average, or 20% of their mean size (RPBE by 0.06 eV and PBEsol by 0.06 eV), and by 0.1 at most, and had the right sign in 15 of the 15 of 0.2 eV or more. It missed 34 binding energies by 0.20 eV on average, or 0.05% (RPBE by 0.26 eV and PBEsol by 0.27 eV), and by 0.7 at most. In a change of those from one species or surface to another it missed by 0.29 eV, or 23% of the changes' mean size. That met our own marks. It had no case like this one, with such a species on this sort of substrate, so these values' errors may be larger. The scale of Ti is set in a metallic crystal, and carries over to other materials less well. On such scales r²SCAN's binding energies of gases were off from measurements by -0.1 to +0.1 eV for Sn, -1.2 to -0.3 eV for Ti, -1.1 to -0.3 eV for Cr, +0.3 to +0.4 eV for Fe and +0.2 to +0.9 eV for Co (at most 0.3%), and no other element was tested. A distance between such a line and another element's has that error too, and shifts between like compounds should be surer. On the molecules by which we chose the PAW files, r²SCAN's shifts differed on average from those of all-electron PySCF, whose whole core relaxes, by 0.04 eV for N (1%; 8 molecules; 0.02 eV in the final-state part alone) and 0.09 eV for Ti (3%; 3 molecules; 0.10 eV in the final-state part alone). In tests on Al, Cu or Ru, a line moved by 0.02 eV on average and 0.07 at most with the holes twice as far apart, at the same coverage (6 holes, in PBEsol); by 0.01 eV on average and 0.02 at most with a finer k-mesh (6 holes, in PBEsol); by 0.04 eV on average and 0.14 at most with a cutoff of 600 eV and exact projectors (6 holes, in r²SCAN). At the top of a tall species the holes' distance moved one by 0.11 eV. No thicker slab of a metal was tested. No shift of a surface species from a free molecule was checked against measurements, and such a one also has the error of the face's vacuum level. The lines are for this coverage, and include the field of the species in the other cells. In three PBEsol tests outside metals, a quarter of the coverage moved a line by 0.14 to 0.37 eV, or 14 to 27% of the species' change to the vacuum level. A line also depends on its structure: bonds 0.02 Å shorter moved one molecule's Hf 4f by 0.22 eV.", "substrate": {"about": "Its own lines are of a hole in a supercell of 128 atoms of the bulk crystal, at the slab's calculated lattice. The scales' crystals have lattices of their own, so even a pure metal's line can differ a little from the one that sets its scale.", "binding_energy_eV": {"Ti 2p3/2": {"r²SCAN": 454.73, "RPBE": 454.75, "PBEsol": 454.76}, "N 1s": {"r²SCAN": 397.22, "RPBE": 397.22, "PBEsol": 397.43}}, "clean_face's_work_function_eV": {"r²SCAN": 2.43, "RPBE": 2.39, "PBEsol": 2.54}, "work_function_with_the_species_in_r²SCAN_eV": 2.94}, "lines": [{"line": "N 1s", "atom": "N1", "which_is": "N, bonded to N and 3 Ti of the surface", "atoms_like_it_with_itself": 1, "bond_lengths_ang": {"surface N": [1.36], "surface Ti": [1.99, 2.02, 2.04]}, "height_over_the_clean_face's_outermost_heavy_atom_ang": 0.1, "binding_energy_eV": {"r²SCAN": 397.47, "RPBE": 397.45, "PBEsol": 397.66}, "shifts": [{"from": "the substrate's own line", "eV": {"r²SCAN": 0.25, "RPBE": 0.23, "PBEsol": 0.22}, "initial-state_part_in_r²SCAN_eV": 0.09, "final-state_part_in_r²SCAN_eV": 0.16}, {"from": "free NH3's N bonded to 3 H", "eV": {"r²SCAN": -5.61, "RPBE": -5.68, "PBEsol": -5.32}, "initial-state_part_in_r²SCAN_eV": -0.45, "final-state_part_in_r²SCAN_eV": -5.16}], "in_r²SCAN": {"bader_charge_without_and_with_the_hole_e": [-0.97, -0.98], "species'_gain_of_bader_electrons_with_the_hole": 1.01, "correction_for_the_hole's_images_already_included_eV": 0.0}}, {"line": "Ti 2p3/2", "atom": "Ti2", "which_is": "surface Ti bonded to 5 N, and to N of the species", "atoms_like_it_with_itself": 2, "bond_lengths_ang": {"N": [2.05, 2.06, 2.09, 2.11, 2.13], "species N": [1.99]}, "height_over_the_clean_face's_outermost_heavy_atom_ang": -1.1, "binding_energy_eV": {"r²SCAN": 454.77, "RPBE": 454.72, "PBEsol": 454.68}, "shifts": [{"from": "the substrate's own line", "eV": {"r²SCAN": 0.04, "RPBE": -0.03, "PBEsol": -0.07}, "initial-state_part_in_r²SCAN_eV": -0.2, "final-state_part_in_r²SCAN_eV": 0.24}], "in_r²SCAN": {"bader_charge_without_and_with_the_hole_e": [1.92, 1.57], "correction_for_the_hole's_images_already_included_eV": 0.0}}, {"line": "N 1s", "atom": "N3", "which_is": "surface N bonded to H and Ti, and to N of the species", "atoms_like_it_with_itself": 1, "bond_lengths_ang": {"H": [1.03], "Ti": [2.14], "species N": [1.36]}, "height_over_the_clean_face's_outermost_heavy_atom_ang": 1.1, "binding_energy_eV": {"r²SCAN": 397.71, "RPBE": 397.68, "PBEsol": 397.81}, "shifts": [{"from": "the substrate's own line", "eV": {"r²SCAN": 0.49, "RPBE": 0.46, "PBEsol": 0.38}, "initial-state_part_in_r²SCAN_eV": -0.17, "final-state_part_in_r²SCAN_eV": 0.66}], "in_r²SCAN": {"bader_charge_without_and_with_the_hole_e": [-0.68, -0.84], "correction_for_the_hole's_images_already_included_eV": -0.01}}, {"line": "Ti 2p3/2", "atom": "Ti4", "which_is": "surface Ti bonded to 6 N, and to N of the species", "atoms_like_it_with_itself": 1, "bond_lengths_ang": {"N": [2.0, 2.01, 2.14, 2.24, 2.25, 2.3], "species N": [2.02]}, "height_over_the_clean_face's_outermost_heavy_atom_ang": -0.8, "binding_energy_eV": {"r²SCAN": 454.97, "RPBE": 454.9, "PBEsol": 454.87}, "shifts": [{"from": "the substrate's own line", "eV": {"r²SCAN": 0.24, "RPBE": 0.15, "PBEsol": 0.12}, "initial-state_part_in_r²SCAN_eV": -0.06, "final-state_part_in_r²SCAN_eV": 0.3}], "in_r²SCAN": {"bader_charge_without_and_with_the_hole_e": [1.92, 1.57], "correction_for_the_hole's_images_already_included_eV": 0.0}}], "agreement_of_the_functionals": {"shifts_whose_sign_they_agree_on": 4, "shifts_whose_sign_they_disagree_on": 0, "other_shifts_within_0.1_eV_of_zero_in_one_or_more": 1, "their_mean_span": "0.15 eV, or 11% of the shifts' mean size"}, "clean_face's_top_atoms'_binding_energies_in_r²SCAN_eV": ["N bonded to H and 3 Ti, 0.0 Å deep: 396.56", "Ti bonded to 6 N, 1.1 Å deep: 454.92", "N bonded to 6 Ti, 2.3 Å deep: 397.12", "Ti bonded to 6 N, 3.5 Å deep: 454.71"], "structure": {"about": "In Å, with z along the outward normal. The atoms with lines are numbered, and the rest of the species and the slab's nearest atoms follow.", "cell_ang": [[10.347, 0.0, 0.0], [-5.174, 8.961, 0.0], [0.0, 0.0, 21.0]], "atoms": ["N1 0.00 0.00 0.00", "Ti2 -1.61 -0.11 -1.16", "N3 0.42 -0.75 1.05", "Ti4 0.93 -1.57 -0.86", "H 1.26 -0.30 1.43", "N 2.76 -1.62 -0.05", "N 0.05 -3.18 -0.06", "Ti 0.94 1.39 -1.16", "N -2.48 -1.61 -0.07", "N -2.51 1.40 -0.08", "N -0.77 1.37 -2.37", "N -0.75 -1.61 -2.36", "N -3.36 -0.12 -2.37", "N 1.81 -0.14 -2.35", "N 1.80 -3.08 -2.35", "H -0.01 -3.07 0.95", "H 2.85 -1.63 0.96", "H -2.34 -1.58 0.93", "H -2.43 1.32 0.93", "N 0.08 2.90 -0.07", "Ti -2.49 1.37 -3.58", "Ti 0.11 -0.13 -3.58", "H 0.09 2.82 0.94", "Ti -1.64 2.89 -1.13", "Ti -4.20 -1.60 -1.12", "N 2.66 1.37 -0.06", "Ti -4.21 1.38 -1.13", "Ti -1.64 -3.11 -1.16"]}, "run_times": ["the ground state of a slab in VASP, in PBEsol and then RPBE and then r²SCAN (121 atoms): 2,496 s on 16 vCPUs (AMD EPYC).", "a core hole of a slab in VASP, in PBEsol and then RPBE and then r²SCAN, 4 runs (121 atoms): 1,898 to 2,922 s each on 16 vCPUs (AMD EPYC, Intel Xeon)."]}